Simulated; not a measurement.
{"formula": "Sc3Au2In", "space_group": "P4/mmm", "property": "plasma frequency and Fermi velocity", "method": {"name": "r²SCAN", "program": "The DFT code and BoltzTraP2 26.3.1", "known_error": "In our tests on 28 metals, its plasma frequencies missed the measured ones by 13% in the median and were mostly too high, most of all in the magnets Fe and FeSn, at 1.7 and 2.6 times the measured."}, "notes": ["BoltzTraP2 interpolated the bands from 385 irreducible k-points. The sums over the Fermi surface are at 300 K, without spin–orbit coupling. The plasma frequency is Drude's, unscreened. All electrons are taken to have one mean free path λ, which isn't calculated. Correlations that make electrons heavier are left out."], "caution": "The crystal's structure or ground state is in some doubt; see the notes after the results.", "values": {"plasma_frequency_eV": 4.29, "rms_fermi_velocity_1e5_m_per_s": 4.51, "resistivity_times_mean_free_path_1e-16_ohm_m2": 13.3, "lowest_plasma_frequency_eV": 4.04, "highest_plasma_frequency_eV": 4.41, "resistivity_times_mean_free_path_along_best_axis_1e-16_ohm_m2": 13.1, "resistivity_times_mean_free_path_along_worst_axis_1e-16_ohm_m2": 13.7}, "structure": {"cell": {"a": 3.405, "c": 10.555}, "sites": [["Sc", "1a", 0, 0, 0], ["Sc", "2g", 0, 0, 0.3161], ["Au", "2h", 0.5, 0.5, 0.1633], ["In", "1d", 0.5, 0.5, 0.5]], "relaxed_in": "r²SCAN", "starting_structure": "a calculated one from the Alexandria database"}, "ground_state": {"method": "r²SCAN", "program": "dft", "energy_above_hull_meV_per_atom": 17, "magnetic_order": "none"}, "notes_on_the_results": {"notes": ["The plasma frequency is 4.41 eV in the ab plane and 4.04 along c, with a root mean square of 4.29. On their own k-mesh, these sums have 0.71 states per eV and atom at the Fermi level.", "The resistivity times λ is 13.1 × 10⁻¹⁶ Ω m² in the ab plane and 13.7 along c, with a harmonic mean of 13.3.", "The remaining notes are on the crystal's structure and ground state.", "Another structure of this formula, one built by analogy with a form of Sc₃Cd₂In, in space group P-3m1, lies 15 meV per atom below the crystal."]}, "run_times": {"this_property": ["r²SCAN single point with band energies, 2 runs (6 atoms, 384 k-points): 8 s (bands at 72 k-points) and 10 s (bands at 168 k-points) on 4 vCPUs (AMD EPYC).", "r²SCAN single point with band energies, 3 runs (6 atoms, 384 k-points): from 9 s (bands at 320 k-points) to 11 s (bands at 385 k-points) on 16 vCPUs (AMD EPYC), summing to 29 s.", "BoltzTraP2, band interpolation and Boltzmann transport, 3 runs (6 atoms, 6 bands): from 8 s (72 irreducible k-points) to 10 s (385 irreducible k-points) on 4 vCPUs (AMD EPYC), summing to 27 s.", "Together these used 11 vCPU-minutes."]}}